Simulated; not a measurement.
{"series": "β-Hydride elimination from nBu in M(nBu)Cl3, in the gas", "what_changes": "the central atom, M", "about": "These values are gathered from the members' own records, and the series may have further members that aren't given here. A pair of members is compared in the methods that have both. The methods disagree on it if two put it in opposite orders, each by more than any stated margin, and it's otherwise too close to tell if one is within that margin. Signs are counted likewise. A percentage is null where the mean size is within the margin. Agreement between methods doesn't show that they're right.", "quantities": [{"quantity": "the reaction's enthalpy at 298 K, in kJ/mol", "methods_and_checks": ["Single points, in Gaussian bases, on PBE0-D3(BJ) structures, with shared vibrational and spin–orbit terms. CCSD(T) is in a triple-zeta basis, with MP2's correction to quadruple zeta. A member may never have been made. The check that follows covers only the members that are marked as within it. On 16 measured enthalpies of reductive elimination (of H2, CH4, SiH4 or a halogen, mostly from groups 13 and 14), ωB97M-V is off by a mean of 11 kJ/mol (3.7%), and passes the marks that were set beforehand."], "members": [{"member": "Ti(nBu)Cl3", "ωB97M-V": 137.1, "PBE0-D3(BJ)": 153.9, "r²SCAN-D4": 149.4, "ωB97M(2)": 144.5, "CCSD(T)": 144.0}, {"member": "Zr(nBu)Cl3", "ωB97M-V": 133.9, "PBE0-D3(BJ)": 148.4, "r²SCAN-D4": 142.5, "ωB97M(2)": 138.5, "CCSD(T)": 134.6}, {"member": "Hf(nBu)Cl3", "ωB97M-V": 128.0, "PBE0-D3(BJ)": 142.4, "r²SCAN-D4": 137.2, "ωB97M(2)": 134.6, "CCSD(T)": 129.1}, {"member": "Si(nBu)Cl3", "ωB97M-V": 141.4, "PBE0-D3(BJ)": 151.9, "r²SCAN-D4": 142.5, "ωB97M(2)": 142.3, "CCSD(T)": 136.2}, {"member": "Ge(nBu)Cl3", "ωB97M-V": 134.3, "PBE0-D3(BJ)": 145.5, "r²SCAN-D4": 137.0, "ωB97M(2)": 137.8, "CCSD(T)": 134.9}, {"member": "Sn(nBu)Cl3", "ωB97M-V": 127.9, "PBE0-D3(BJ)": 139.5, "r²SCAN-D4": 131.1, "ωB97M(2)": 131.3, "CCSD(T)": 129.5}], "agreement": {"margin": 4.0, "all methods": {"on_each_member's_sign": {"agree": 6, "disagree": 0}, "on_each_pair's_order": {"agree": 6, "disagree": 1, "too_close_to_tell": 8}}, "PBE0-D3(BJ) against ωB97M-V": {"on_each_member's_sign": {"agree": 6, "disagree": 0}, "on_each_pair's_order": {"agree": 8, "disagree": 0, "too_close_to_tell": 7}, "mean_difference": 13.2, "mean_absolute_difference_as_percent_of_the_mean_size": 9.8, "mean_absolute_difference_in_changes_between_members_as_percent_of_their_mean_size": 46.4}, "r²SCAN-D4 against ωB97M-V": {"on_each_member's_sign": {"agree": 6, "disagree": 0}, "on_each_pair's_order": {"agree": 8, "disagree": 1, "too_close_to_tell": 6}, "mean_difference": 6.18, "mean_absolute_difference_as_percent_of_the_mean_size": 4.6, "mean_absolute_difference_in_changes_between_members_as_percent_of_their_mean_size": 85.0}, "ωB97M(2) against ωB97M-V": {"on_each_member's_sign": {"agree": 6, "disagree": 0}, "on_each_pair's_order": {"agree": 7, "disagree": 0, "too_close_to_tell": 8}, "mean_difference": 4.4, "mean_absolute_difference_as_percent_of_the_mean_size": 3.3, "mean_absolute_difference_in_changes_between_members_as_percent_of_their_mean_size": 45.4}, "CCSD(T) against ωB97M-V": {"on_each_member's_sign": {"agree": 6, "disagree": 0}, "on_each_pair's_order": {"agree": 8, "disagree": 1, "too_close_to_tell": 6}, "mean_difference": 0.95, "mean_absolute_difference_as_percent_of_the_mean_size": 2.0, "mean_absolute_difference_in_changes_between_members_as_percent_of_their_mean_size": 67.1}}}, {"quantity": "the saddle point's enthalpy over the separate reactants at 298 K, in kJ/mol", "methods_and_checks": ["Single points, in Gaussian bases, on PBE0-D3(BJ) structures, with shared vibrational and spin–orbit terms. CCSD(T) is in a triple-zeta basis, with MP2's correction to quadruple zeta. A member may never have been made. The check that follows covers only the members that are marked as within it. A check on 9 measured activation energies (of β-hydride elimination from alkyls of B, Al and Ga, and of the decay of SiH4, Si2H6 and GeH4) missed its marks, as only 5 gave a saddle in PBE0. With ωB97M-V added for such saddles, 9 of the same cases give one, and ωB97M-V is off by a mean of 10 kJ/mol (6.3%), and most on Si2H6, whose saddle lies under its products. Its changes between like molecules are 83% off, and too few are clear for a verdict."], "members": [{"member": "Ti(nBu)Cl3", "note": "In enthalpy the saddle lies below the separate products, so parting those takes more than this barrier.", "ωB97M-V": 122.5, "PBE0-D3(BJ)": 128.2, "r²SCAN-D4": 127.3, "ωB97M(2)": 125.2, "CCSD(T)": 124.5}, {"member": "Zr(nBu)Cl3", "note": "In enthalpy the saddle lies below the separate products, so parting those takes more than this barrier.", "ωB97M-V": 105.5, "PBE0-D3(BJ)": 110.3, "r²SCAN-D4": 106.1, "ωB97M(2)": 109.3, "CCSD(T)": 107.7}, {"member": "Hf(nBu)Cl3", "note": "In enthalpy the saddle lies below the separate products, so parting those takes more than this barrier.", "ωB97M-V": 110.6, "PBE0-D3(BJ)": 114.6, "r²SCAN-D4": 111.3, "ωB97M(2)": 113.2, "CCSD(T)": 115.0}, {"member": "Si(nBu)Cl3", "ωB97M-V": 313.7, "PBE0-D3(BJ)": 306.8, "r²SCAN-D4": 299.0, "ωB97M(2)": 322.4, "CCSD(T)": 323.3}, {"member": "Ge(nBu)Cl3", "ωB97M-V": 322.1, "PBE0-D3(BJ)": 314.8, "r²SCAN-D4": 304.2, "ωB97M(2)": 330.4, "CCSD(T)": 331.4}, {"member": "Sn(nBu)Cl3", "ωB97M-V": 282.7, "PBE0-D3(BJ)": 277.2, "r²SCAN-D4": 264.6, "ωB97M(2)": 287.7, "CCSD(T)": 289.2}], "agreement": {"margin": 4.0, "all methods": {"on_each_member's_sign": {"agree": 6, "disagree": 0}, "on_each_pair's_order": {"agree": 14, "disagree": 0, "too_close_to_tell": 1}}, "PBE0-D3(BJ) against ωB97M-V": {"on_each_member's_sign": {"agree": 6, "disagree": 0}, "on_each_pair's_order": {"agree": 15, "disagree": 0}, "mean_difference": -0.867, "mean_absolute_difference_as_percent_of_the_mean_size": 2.7, "mean_absolute_difference_in_changes_between_members_as_percent_of_their_mean_size": 5.9}, "r²SCAN-D4 against ωB97M-V": {"on_each_member's_sign": {"agree": 6, "disagree": 0}, "on_each_pair's_order": {"agree": 15, "disagree": 0}, "mean_difference": -7.43, "mean_absolute_difference_as_percent_of_the_mean_size": 4.5, "mean_absolute_difference_in_changes_between_members_as_percent_of_their_mean_size": 10.0}, "ωB97M(2) against ωB97M-V": {"on_each_member's_sign": {"agree": 6, "disagree": 0}, "on_each_pair's_order": {"agree": 14, "disagree": 0, "too_close_to_tell": 1}, "mean_difference": 5.18, "mean_absolute_difference_as_percent_of_the_mean_size": 2.5, "mean_absolute_difference_in_changes_between_members_as_percent_of_their_mean_size": 2.6}, "CCSD(T) against ωB97M-V": {"on_each_member's_sign": {"agree": 6, "disagree": 0}, "on_each_pair's_order": {"agree": 15, "disagree": 0}, "mean_difference": 5.67, "mean_absolute_difference_as_percent_of_the_mean_size": 2.7, "mean_absolute_difference_in_changes_between_members_as_percent_of_their_mean_size": 3.3}}}]}